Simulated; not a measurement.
{"formula": "Fe3Ga", "space_group": "Fm-3m", "property": "the elastic constants, and the bulk, shear and Young's moduli", "method": {"name": "small strains, starting from the crystal as relaxed in BLYP", "program": "our DFT code", "run_in": "BLYP", "as_run": ["Our DFT code strained the relaxed crystal, in BLYP."], "by_quantity": ["elastic constant C₁₁, elastic constant C₁₂, elastic constant C₁₃, elastic constant C₃₃, elastic constant C₄₄, elastic constant C₆₆: BLYP; from a calculation that gave no moduli"], "in_general": "The cell is strained slightly along each independent direction, its atoms are relaxed, and the elastic constants are read from the stresses, in the ground state's own method and magnetic order. The moduli are Hill's means for a dense polycrystal at 0 K. They say how a perfect crystal gives at first, and nothing of when it yields or breaks. Our DFT code, VASP or ABINIT gives the forces and stresses, and our own scripts fit the constants to them. Outside our DFT code they also relax the atoms, and they correct VASP's stress for its cutoff.", "caveats": ["Fe–Ga crystals of this composition are usually body-centred cubic, and only partly ordered. This is their fully ordered form, in Fm-3m, with the same cubic axes."]}, "notes": ["Our DFT code strained the relaxed crystal, in BLYP."], "structure": {"cell": {"a": 5.854}, "sites": [["Fe", "4a", 0, 0, 0], ["Fe", "8c", 0.25, 0.25, 0.25], ["Ga", "4b", 0.5, 0.5, 0.5]], "relaxed_in": "BLYP", "starting_structure": "a calculated one from the Materials Project"}, "values": {"bulk_modulus_in_GPa": null, "shear_modulus_in_GPa": null, "Young's_modulus_in_GPa": null}, "notes_on_the_results": {"notes": ["Elastic constants in GPa (atoms relaxed under strains of about 2%): C₁₁ = 115, C₁₂ = 139, C₄₄ = 95.2.", "The crystal is mechanically unstable, and has no moduli: a strain in the proportions ε₁ = ε₂ = −0.5, ε₃ = 1 lowers its energy."], "on_the_method": {"caveats": ["The crystal is mechanically unstable, and has no moduli: a strain in the proportions ε₁ = ε₂ = −0.5, ε₃ = 1 lowers its energy."]}}, "run_times": {"this_calculation": ["Our DFT code, BLYP relaxation in a fixed cell for the elastic constants, 3 runs (4 atoms, 18×18×18 k-mesh, spin-polarised): from 4 s (1 step) to 38 s (3 steps) on 16 vCPUs (AMD EPYC), summing to 78 s."]}}